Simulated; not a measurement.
{"formula": "WRu2Be", "space_group": "Fm-3m", "property": "Mössbauer parameters", "of": {"nucleus": "99Ru"}, "method": {"name": "r²SCAN", "program": "dft", "known_error": "In our tests its isomer shifts missed 11 measured ones by 0.06 mm/s on average, of a range of 1.9."}, "notes": ["The parameters are for atoms at rest. Velocities are for the γ ray of 89.4 keV.", "The isomer shift is against Ru metal, from the density at the nucleus by a straight line that is fitted to the measured shifts of 11 sites. Four of those are complex ions, which we calculated in salts of our own choice.", "The values leave out spin–orbit coupling."], "structure": {"cell": {"a": 5.944}, "sites": [["W", "4a", 0, 0, 0], ["Ru", "8c", 0.25, 0.25, 0.25], ["Be", "4b", 0.5, 0.5, 0.5]], "relaxed_in": "r²SCAN", "starting_structure": "a calculated one from the Materials Project"}, "values": {"sites": {"Ru": {"isomer_shift_mm_per_s": -0.16, "quadrupole_coupling_mm_per_s": 0}}}, "ground_state": {"method": "r²SCAN", "program": "dft", "energy_above_hull_meV_per_atom": 0, "magnetic_order": "none"}, "notes_on_the_results": {"notes": ["By Löwdin's projections, Ru's d orbitals hold 7.29 electrons. These counts move charge from anions to cations, so they compare only between sites with like neighbours, and to about 0.03 electron."]}, "run_times": {"this_property": ["r²SCAN single point with electric field gradients, 2 runs (4 atoms): 12 s (20×20×20 k-mesh) and 20 s (27×27×27 k-mesh) on 4 vCPUs (Intel Xeon).", "r²SCAN single point (4 atoms, 16×16×16 k-mesh): 7 s on 4 vCPUs (Intel Xeon).", "Together these used 2.6 vCPU-minutes."]}}